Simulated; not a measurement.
{"formula": "La4GeSb2Se", "space_group": "P2/m", "property": "surface energy and work function", "of": {"face": "(1 0 -1)", "terminations": ["La2GeSb, with La at 3.09 Å beneath it as cut", "La, with SbSe at 0.09 Å beneath it as cut"]}, "method": {"name": "r²SCAN+rVV10 on a slab", "program": "dft", "known_error": "In our r²SCAN tests, work functions were 0.2 eV too low on average and up to 0.7 (37 faces of 16 crystals), and five elements' mean surface energies within 21% of measurement; compounds' are untested."}, "notes": ["The surface stress is rough: in our test on one face of a metal, it went from 0.8 to 1.9 N/m with the mesh and the thickness.", "The cut breaks 4.9 La–Sb (3.21 to 3.26 Å), 2.5 La–Ge (3.09 Å) and 2.5 La–Se (3.14 Å) bonds per nm², for the two new faces together.", "The slab's two sides differ, so its energy and stress are their means, and any pair of numbers is in the order of the terminations.", "The slab is bare and stoichiometric. A learned potential (PET-OMat) chose its cut and starting positions, from which r²SCAN+rVV10 relaxed it, with its middle held. A reconstruction may have been missed, and no other thickness was tried.", "The values leave out spin–orbit coupling."], "values": {"mean_surface_energy_J_per_m2": 0.72, "work_function_eV": [3.74, 3.24], "mean_tensile_surface_stress_averaged_over_directions_N_per_m": 0.9, "outer_atoms_move_out_from_slab_middle_A": [{"La": -0.05, "Sb": 0.01, "Ge": -0.12}, {"La": -0.17}]}, "structure": {"cell": {"a": 7.77, "b": 4.494, "c": 7.799, "beta": 109.35}, "sites": [["La", "2m", 0.2469, 0, 0.7604], ["La", "2n", 0.2421, 0.5, 0.2369], ["Ge", "1a", 0, 0, 0], ["Sb", "1f", 0, 0.5, 0.5], ["Sb", "1g", 0.5, 0, 0.5], ["Se", "1e", 0.5, 0.5, 0]], "relaxed_in": "r²SCAN+rVV10", "starting_structure": "a calculated one from the Alexandria database", "slab": {"atoms": 16, "thickness_A": 12.7, "surface_cell": {"a": 4.49, "b": 9.0, "gamma": 90.0}}}, "ground_state": {"method": "r²SCAN+rVV10", "program": "dft", "energy_above_hull_meV_per_atom": 19, "magnetic_order": "none"}, "run_times": {"this_property": ["The learned potential PET-OMat, first guess at the structure, which DFT may not use (8 atoms): 12 s on 4 vCPUs (AMD EPYC).", "The learned potential PET-OMat, screening and relaxations of candidate slabs, 4 runs (at most 112 atoms): from 26 s (1 face) to 2.5 min (14 faces) on 16 vCPUs (AMD EPYC), summing to 4.3 min.", "r²SCAN+rVV10 relaxation in a fixed cell, 3 runs (cell with vacuum): from 48 s (16 atoms, 36 k-points, 4 steps) to 3.7 min (32 atoms, 25 k-points, 5 steps) on 16 vCPUs (Intel Xeon), summing to 6.8 min.", "r²SCAN+rVV10 single point, 6 runs: from 47 s (8 atoms, 858 k-points) to 1.9 min (32 atoms, 49 k-points, cell with vacuum) on 16 vCPUs (Intel Xeon), summing to 8.8 min.", "r²SCAN+rVV10 single point with band energies (16 atoms, 78 k-points, bands at 21 k-points, cell with vacuum): 77 s on 16 vCPUs (Intel Xeon).", "Together these used 5.7 vCPU-hours.", "These runs were for 3 cuts of its faces together."]}}